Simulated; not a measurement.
{"material": "amorphous P₁₅Te₅₀S₃₅", "nominal_atomic_percent": {"P": 15.0, "S": 35.0, "Te": 50.0}, "how_its_cells_were_made": "A learned potential (a NEP) cooled 6 melts of about 100 atoms (starting temperature 1200 K) at 0.7 K/ps, under 0.3 GPa, and another, PET-MAD, annealed them. VASP, in r²SCAN+rVV10 without spin, then relaxed each glass's atoms and volume at 0 K. The melts were cooled under a load, which was chosen to bring six trial glasses near their measured densities. So fast a quench leaves more disorder than a real glass has, and the composition may really crystallise or unmix.", "cell": "Number 2 of 6. One cell's values scatter about the glass's.", "atoms_in_the_cell": {"P": 16, "S": 35, "Te": 51}, "structure": {"method": "A learned potential's quench, last relaxed in r²SCAN+rVV10 by our DFT code.", "cubic_cell_side_angstrom": 14.667, "positions_angstrom": {"P": [[4.43, 12.59, 4.03], [9.36, 0.83, 0.44], [0.23, 8.87, 5.37], [3.45, 11.39, 7.64], [12.63, 4.49, 4.17], [6.96, 8.26, 3.45], [11.98, 0.26, 2.53], [5.91, 12.66, 8.86], [9.2, 10.77, 3.95], [1.0, 13.45, 7.3], [7.52, 12.0, 3.2], [6.87, 6.4, 2.22], [12.6, 6.43, 5.28], [0.22, 14.64, 1.99], [8.13, 3.68, 1.59], [7.44, 13.52, 4.86]], "S": [[12.04, 6.01, 7.16], [1.75, 0.64, 6.64], [5.93, 11.09, 4.33], [4.79, 10.76, 9.17], [10.91, 11.43, 3.26], [11.49, 7.59, 4.18], [1.74, 0.39, 3.12], [14.15, 9.78, 3.8], [4.76, 12.99, 7.08], [1.07, 12.38, 5.68], [11.01, 14.17, 0.75], [13.51, 1.58, 1.79], [6.67, 7.47, 0.37], [4.0, 12.31, 1.96], [10.02, 2.6, 1.46], [8.85, 5.61, 2.19], [9.3, 1.03, 13.12], [8.19, 4.48, 6.72], [8.92, 8.93, 2.91], [14.24, 9.53, 7.18], [0.65, 13.76, 0.19], [6.92, 7.76, 5.46], [9.13, 10.6, 6.0], [0.06, 6.74, 5.25], [14.28, 3.44, 4.96], [8.81, 0.42, 4.51], [7.71, 0.18, 1.32], [5.66, 14.35, 3.88], [6.88, 3.01, 2.96], [10.91, 3.62, 4.36], [2.03, 12.56, 8.91], [2.32, 8.94, 5.62], [13.41, 13.32, 2.77], [12.98, 4.87, 2.14], [7.35, 3.82, 14.4]], "Te": [[7.16, 0.79, 8.19], [9.65, 0.62, 6.82], [1.26, 2.45, 8.21], [13.4, 13.85, 8.44], [5.99, 13.19, 14.23], [1.96, 8.92, 10.13], [11.19, 9.8, 8.95], [9.44, 4.83, 12.9], [11.7, 10.37, 6.32], [11.7, 5.82, 11.14], [0.62, 9.45, 13.22], [10.94, 1.32, 10.04], [13.31, 10.46, 0.21], [10.17, 8.35, 12.85], [11.89, 0.07, 12.36], [4.16, 3.29, 8.52], [3.09, 8.51, 3.32], [9.92, 12.22, 9.55], [13.05, 2.58, 6.88], [9.09, 6.51, 6.42], [8.43, 3.57, 10.66], [2.59, 0.67, 14.12], [2.05, 10.89, 2.35], [4.26, 7.64, 0.25], [4.24, 7.47, 10.81], [8.44, 7.63, 9.14], [4.15, 3.27, 1.61], [3.17, 3.35, 4.18], [1.52, 1.03, 11.54], [0.43, 6.94, 8.96], [4.95, 10.86, 13.08], [2.36, 11.6, 12.45], [4.78, 5.53, 4.91], [6.32, 0.53, 11.95], [5.26, 1.92, 6.41], [3.2, 5.95, 12.93], [1.56, 3.57, 0.47], [3.37, 5.78, 7.2], [13.01, 3.42, 10.37], [0.46, 5.95, 1.65], [1.12, 4.82, 10.59], [6.73, 5.58, 9.68], [12.62, 0.03, 5.86], [13.59, 6.1, 13.33], [11.48, 7.13, 0.19], [11.51, 10.96, 12.87], [7.9, 11.25, 11.16], [14.34, 13.62, 11.43], [8.55, 11.97, 13.8], [4.36, 14.09, 10.34], [4.54, 2.56, 12.66]]}}, "density": {"method": "The volume that VASP's r²SCAN+rVV10 gave after the learned potential's quench.", "known_error": "It was about 4% under the measured density in 32 chalcogenide glasses and films.", "g_per_cm3": 4.28}, "thermal_conductivity": {"method": "Calculated by the harmonic theory of Allen and Feldman, in r²SCAN+rVV10 without spin, by our plane-wave PAW DFT code. That relaxed the cell's atoms again at its volume, to 0.003 eV/Å, and found its force constants by perturbation theory, at 300 eV and Γ. They were interpolated to 4×4×4 wavevectors. The long-ranged forces of the Born charges are left out in this cell, where the filled and empty levels at that k-point, which may be a defect's, lie within 0.5 eV, and the levels there are smeared by 0.05 eV. A mode's diffusivity sums its couplings to the others by the heat flux, and we gave that sum's delta function a Gaussian's standard deviation of 0.41 meV, which is four spacings of the lower half of the modes. The modes have Bose–Einstein statistics, and the structure is frozen at every temperature. Anharmonicity, the long free paths of sound waves, any electrons' heat and a film's interfaces are left out.", "known_error": "It usually reads low, and it failed its check on changes. For about 35 chalcogenide glasses and films at room temperature, it gave a median of about 0.75 of the measured value, and 0.6 to 1.15 for eight in ten. Most bulk selenides read about 0.7, as did Ge₂Sb₂Te₅, the best-measured film, while one laboratory's films and two Te-rich glasses mostly read high. It followed the changes among bulk Ge–Ga–Se glasses, but among like tellurides it did worse than assuming none. Other temperatures are unchecked, and many such glasses soften or crystallise below 600 K.", "at_300_k_w_per_m_k": 0.135, "along_x_y_and_z_at_300_k_w_per_m_k": [0.16, 0.124, 0.122], "by_temperature_w_per_m_k": {"100 K": 0.125, "150 K": 0.131, "200 K": 0.133, "250 K": 0.134, "300 K": 0.135, "400 K": 0.136, "500 K": 0.136, "600 K": 0.137}}, "run_times": ["r²SCAN+rVV10 relaxation, perturbation theory and Allen–Feldman sums in our DFT code (102 atoms): 858 s on 16 vCPUs (AMD EPYC)."]}